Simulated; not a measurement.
{"formula": "La4Ru2Pt", "space_group": "Cc", "property": "relaxed structure and formation energy", "method": {"name": "r²SCAN", "program": "our DFT code", "known_error": "On alloys and other crystals with few anions or none in our tests, it missed measured formation enthalpies by 0.05 eV per atom and volumes by 1.5% on average. Its competing phases and elements may have used any of our builds. Put on one zero, their energies agreed within 0.13 meV per atom in nine of ten, but about one magnetic run in fifty ended in another state."}, "notes": ["The values with spin–orbit coupling rest on a further run, with no atom moved. All the others leave it out. In our tests on six compounds, our DFT code and VASP differed by 0.01 eV per atom on average in the coupling's effect on the formation energy.", "The hull is built from a list of measured and predicted phases of these elements, in the same method. Most of those were relaxed by a learned potential and then loosely by DFT, which in a few left the potential's cell as it was.", "In our tests the cohesive energies of 22 transition metals missed by 0.4 eV per atom on average, and a compound carries its elements' errors in proportion.", "The states at the Fermi level are averaged over about 0.1 eV.", "A label such as La1 counts that element's sites, in the structure's order.", "The formation energy is relative to double hcp La, hcp Ru and fcc Pt.", "Our list of phases has no other structure of this formula, so none was compared."], "structure": {"cell": {"a": 8.782, "b": 12.949, "c": 7.836, "beta": 124.11}, "sites": [["La", "4a", 0, 0.0085, 0], ["La", "4a", 0.0493, 0.434, 0.8994], ["La", "4a", 0.1593, 0.2432, 0.2961], ["La", "4a", 0.294, 0.1867, 0.8831], ["Ru", "4a", 0.3257, 0.0817, 0.4977], ["Ru", "4a", 0.4638, 0.3395, 0.2672], ["Pt", "4a", 0.2336, 0.3762, 0.6424]], "relaxed_in": "r²SCAN", "before_relaxation": {"source": "a calculated one from the Alexandria database", "space_group": "Cc", "cell": {"a": 8.801, "b": 12.877, "c": 7.784, "beta": 124.19}, "sites": [["La", "4a", 0, 0.0045, 0], ["La", "4a", 0.0423, 0.4384, 0.8743], ["La", "4a", 0.1458, 0.2496, 0.2669], ["La", "4a", 0.2949, 0.1884, 0.8727], ["Ru", "4a", 0.3104, 0.0689, 0.4922], ["Ru", "4a", 0.4268, 0.3281, 0.2301], ["Pt", "4a", 0.2427, 0.3764, 0.631]]}}, "values": {"formation_energy_eV_per_atom": -0.527, "energy_above_hull_meV_per_atom": 43, "cohesive_energy_eV_per_atom": 5.38, "band_gap_eV": 0.0, "states_at_fermi_level_per_eV_per_atom": 0.61, "unenhanced_sommerfeld_coefficient_mJ_per_K2_per_mol_of_atoms": 1.44, "density_g_per_cm3": 8.58, "volume_Å3_per_atom": 26.35, "magnetic_order": "none", "formation_energy_with_spin_orbit_eV_per_atom": -0.507, "band_gap_with_spin_orbit_eV": 0.0, "states_at_fermi_level_with_spin_orbit_per_eV_per_atom": 0.64, "dimensions_of_bonding": 3, "is_polar": true, "nearest_neighbours_Å": {"La–Ru": 2.49, "La–Pt": 2.96}, "neighbours": {"La1": "4 Ru (1 at 2.58 and 3 at 3.10 to 3.43 Å), 2 Pt at 2.99 and 3.45 Å and 3 La (1 at 3.60, 1 at 3.66 and 1 at 3.70 Å)", "La2 and La4": "4 Ru (1 at 2.49 to 2.53 and 3 at 3.19 to 3.65 Å), 2 Pt at 2.96 to 3.30 Å and 6 La at 3.65 to 3.93 Å", "La3": "4 Ru (1 at 2.53 and 3 at 3.07 to 3.65 Å), 2 Pt at 2.96 and 3.57 Å and 6 La at 3.60 to 3.92 Å", "Ru1": "8 La (2 at 2.49 to 2.53 and 6 at 3.10 to 3.56 Å, the nearest two 99° apart)", "Ru2": "6 La (2 at 2.53 to 2.58 and 4 at 3.07 to 3.36 Å, the nearest two 101° apart)", "Pt": "8 La at 2.96 to 3.57 Å"}, "lowest_mixture_of_other_formulas": [{"formula": "La2Ru", "space_group": "Pnma", "share_of_atoms": 0.429, "formation_energy_eV_per_atom": -0.319, "structure_is_from": "OQMD"}, {"formula": "LaPt", "space_group": "Cmcm", "share_of_atoms": 0.286, "formation_energy_eV_per_atom": -1.273, "structure_is_from": "the Materials Project"}, {"formula": "LaRu", "space_group": "P6_3/mmc", "share_of_atoms": 0.286, "formation_energy_eV_per_atom": -0.244, "structure_is_from": "OQMD"}], "energy_above_that_mixture_meV_per_atom": 43}, "notes_on_the_results": {"notes": ["DFT reaches this structure both by itself and after a learned potential has taken the relaxation's first steps. No distortion of lower symmetry was looked for, except any that an order of spins or orbitals brings, so the crystal may be unstable against one.", "No lower state came from starting with parallel spins."]}, "run_times": {"relaxation_and_ground_state": ["The learned potential PET-MAD, first guess at the structure, which DFT may not use (14 atoms): 23 s on 4 vCPUs (Intel Xeon).", "Our DFT code, r²SCAN single point, 3 runs (14 atoms): from 36 s (3×3×3 k-mesh, spin-polarised) to 45 s (96 k-points, light settings) on 4 vCPUs (AMD EPYC), summing to 2.0 min.", "Our DFT code, r²SCAN single point, 2 runs (14 atoms, 96 k-points, spin-polarised, light settings): 20 to 26 s each on 16 vCPUs (AMD EPYC).", "Our DFT code, r²SCAN relaxation, 4 runs (14 atoms): from 27 s (45 k-points, 7 steps) to 55 s (105 k-points, 11 steps) on 16 vCPUs (AMD EPYC), summing to 2.6 min.", "Our DFT code, r²SCAN single point with band energies (14 atoms, 108 k-points, bands at 193 k-points): 43 s on 16 vCPUs (AMD EPYC).", "Our DFT code, r²SCAN single point with density of states (14 atoms, 60 k-points, 480-point k-mesh for the density of states): 21 s on 16 vCPUs (AMD EPYC).", "Our DFT code, r²SCAN+SOC single point with density of states (14 atoms, 60 k-points, 480-point k-mesh for the density of states): 4.7 min on 16 vCPUs (Intel Xeon).", "Together these used 2.6 vCPU-hours."]}}